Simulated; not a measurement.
{"formula": "LiAlSi2O6", "space_group": "C2/c", "property": "point defect", "of": {"defect": "Li on Al's site"}, "method": {"name": "r²SCAN supercell at one k-point, searched from several starting structures in PBEsol, corrected for its size, and set against HSE06's band edges", "program": "VASP 6.6.1, with our DFT code for the band edges and the permittivity, and pydefect 0.10.1 for the correction", "known_error": "This sort of defect wasn't checked systematically, but donors' levels deeper than 0.1 eV were 0.4 eV from measured ones on average, and anion vacancies' 0.6 eV, and localised holes were up to 0.8 eV too deep; formation energies were 0.5 eV off for Schottky and Frenkel pairs, nearly all in halides, and a like calculation of neutral oxygen vacancies was 0.8 eV off."}, "notes": ["Charges from 0 to −2 were calculated, in a supercell of 80 atoms whose images lie 9.5 Å apart. There, at one mean-value k-point, away from Γ, VASP relaxed eleven defect structures with PBEsol, and then, with r²SCAN, the best at each charge that the defect held. A relaxation stops, often at its first step in the second functional, once it is predicted to gain under 4 meV more in the first or 8 meV in the second, and that gain is counted. One that runs out of steps may have up to 50 meV left. The size correction (after Kumagai and Oba) uses a static permittivity of 7.0 to 13.4 by axis.", "The remaining notes are on the crystal's structure and ground state.", "The gap in r²SCAN is typically 20 to 30% too narrow, by our tests."], "caution": "Some of these results are doubtful; see the notes after them.", "values": {"host_band_gap_eV": 7.54, "stable_charges": [0, -1, -2], "further_charges_may_be_stable": true, "transition_levels": [{"charges": "0/-1", "above_valence_band_eV": null, "below_conduction_band_eV": null}, {"charges": "-1/-2", "above_valence_band_eV": 2.74, "below_conduction_band_eV": 4.8, "kind": "hole localised at the defect"}], "formation_energy_with_fermi_level_at_valence_band_top_eV": {"0": 4.59, "-1": 4.93, "-2": 7.66}, "formation_energy_with_fermi_level_in_mid_gap_eV": 0.12, "growth_for_these_energies": {"favours_the_defect": "most", "chemical_potentials_from_elements_at_0_K_eV": {"Li": -3.14, "Al": -6.89}, "in_equilibrium_with": ["the phases into which the crystal would decompose, in its place", "O₂ gas at 1000 K and 1 bar", "solid SiO₂ from the Materials Project", "solid LiAlSiO₄ from the Materials Project", "solid Li₂Si₂O₅ from the Materials Project"]}, "opposite_growth": {"chemical_potentials_from_elements_at_0_K_eV": {"Li": -1.67, "Al": -1.5}, "in_equilibrium_with": ["the phases into which the crystal would decompose, in its place", "elemental Si", "solid SiO₂ from the Materials Project", "solid LiAlSiO₄ from the Materials Project", "solid Al₂SiO₅ from the Materials Project"], "adds_to_formation_energy_eV": 3.93}, "unpaired_electrons": {"0": 0, "-1": 1, "-2": 0}, "capture_of_a_carrier": {"charge_before": -1, "captures": "electron", "zero_phonon_line_eV": 4.8, "relaxation_energy_eV": 1.56, "mean_phonon_energy_meV": 86, "huang_rhys_factor": 18.2, "classical_barrier_to_nonradiative_capture_eV": 1.69, "emission_peak_if_radiative_eV": 3.25, "emission_width_at_300_K_eV": 0.89}}, "structure": {"cell": {"a": 9.495, "b": 8.388, "c": 5.221, "beta": 110.42}, "sites": [["Li", "4e", 0, 0.2284, 0.25], ["Al", "4e", 0, 0.5929, 0.25], ["Si", "8f", 0.2061, 0.0937, 0.7416], ["O", "8f", 0.1095, 0.4171, 0.1416], ["O", "8f", 0.1348, 0.2673, 0.6997], ["O", "8f", 0.1441, 0.0158, 0.4367]], "relaxed_in": "r²SCAN", "starting_structure": "a measured one from the Crystallography Open Database"}, "ground_state": {"method": "r²SCAN", "program": "our DFT code", "energy_above_hull_meV_per_atom": 7, "magnetic_order": "none"}, "notes_on_the_results": {"notes": ["Aligned by the mean electrostatic potential, HSE06's valence-band top lies 0.88 eV below r²SCAN's, and its conduction-band bottom 0.20 eV above r²SCAN's, whose gap is 6.46 eV with the supercell's settings. Unless it is said below, a deep level stays put while those edges move, so its depth changes by that edge's shift.", "The level (0/−1) isn't settled, since if the localised hole comes out too deep, it comes out too near the valence band. The crossing (0/−2) doesn't depend on that, and lies 1.53 eV above the valence-band top. At the level (−1/−2) the hole is localised on a single O (one with 2 Li and 1 Si neighbours). Its energy is taken from the orbital that it empties, in the distorted cell with that orbital filled, since r²SCAN would spread it out, and moves with the valence-band top from r²SCAN to HSE06.", "At a charge of −2, it has 6 O at 1.93 to 2.22 Å, where Al had 6 O at 1.82 to 2.00 Å. At a charge of 0, it has 6 O at 1.90 to 2.10 Å, where Al had 6 O at 1.82 to 2.00 Å, and lies 0.3 Å off the site, and 2 O atoms have moved 0.8 Å off their sites, and two O have formed a bond of 1.49 Å. At a charge of −1 the defect has the localised hole. 84% of its orbital is on one O. The O's bond to Si, of 1.56 Å, lengthens by 0.08 Å, and its 2 bonds to Li, of 1.93 to 2.00 Å, lengthen by between 0.09 and 0.49 Å. The O moves 0.28 Å relative to those neighbours.", "These energies put the crystal 7 meV per atom above its competing phases of other formulas, which is within the functional's error, so it is taken as level with them, which narrows the chemical potentials' range or fixes them.", "At a charge of −1 the defect can capture an electron from the conduction-band bottom, which frees 4.80 eV. The atoms then move, by 2.3 amu^½ Å in mass-weighted distance, and give 1.56 eV to phonons, so the emission peaks at 3.25 eV. Of that relaxation, 0.50 eV is the correction for the cell's size, mostly for the ions' polarisation beyond it. The motion and its forces are only those within the cell. By the forces that set off that motion, the phonons' mean energy is 86 meV, and so the Huang–Rhys factor is 18. That makes the band 0.86 eV wide at half its height in the cold, and 0.89 eV at 300 K. The two states' parabolas cross 1.7 eV up, which is the classical barrier to capture without light. Any error in HSE06's gap passes into these energies. Stiff modes rule the phonons' mean energy, so the Huang–Rhys factor is a lower bound. In our tests in GaN, this method's emission peaks were 0.15 to 0.9 eV too low.", "No run was made at a positive charge, since the search stops where PBEsol shows no level of the defect's own for more holes, so such a state isn't ruled out.", "By this method a hole also traps itself in the perfect crystal, by 1.02 eV, so no more than the rest of its depth binds it to the defect.", "These numbers aren't settled, and are only for information. Counted from the valence-band top, the runs put the level (0/−1) at 0.33 eV.", "O₂ is taken as no richer than at 1000 K and 1 bar, and all else is at 0 K. With the Fermi level less than 3.71 eV below the conduction-band bottom its energy is below zero, so it would form until it had pushed the Fermi level back.", "The charge −1 may not be stable, since its hole moves with a band edge that may lie far beyond HSE06's. This Li has no valence electron left to give once the defect's charge is −2, so at 0 the further holes are on the host's atoms. Only the nearest neighbours are listed, so longer bonds may be left out. HSE06 often makes so wide a gap too narrow, by a few tenths of an eV or, in the widest, by over 2 eV, so levels may lie further from one edge or both than is given, and one just inside the true gap may be missed. The edges' error also passes into the formation energies of charged states, and of those with a shallow or localised carrier."]}, "run_times": {"this_property": ["Our DFT code, r²SCAN single point (20 atoms, 48 k-points): 7 s on 4 vCPUs (AMD EPYC).", "Our DFT code, HSE06 single point with band energies (20 atoms, 30 k-points, bands at 1 k-point): 32 s on 16 vCPUs (AMD EPYC).", "Our DFT code, r²SCAN single point with band energies (20 atoms, 96 k-points, bands at 4 k-points): 13 s on 4 vCPUs (AMD EPYC).", "Our DFT code, r²SCAN DFPT Γ-point phonons, permittivity and Born charges with their ground state (20 atoms, 48 k-points, further k-points of its own for the field's response): 26 s on 16 vCPUs (AMD EPYC).", "pydefect, finite-size charge corrections, 17 runs: 2 to 4 s each on 4 vCPUs (AMD EPYC), summing to 43 s.", "Its runs, timed or not, include those on the perfect crystal, and any on an element, but not those behind its hull of competing phases."]}}